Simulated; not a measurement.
{"series": "Cs through openings in graphene", "what_changes": "the opening", "about": "These values are gathered from the members' own records, and the series may have further members that aren't given here. A pair of members is compared in the methods that have both. The methods disagree on it if two put it in opposite orders, each by more than any stated margin, and it's otherwise too close to tell if one is within that margin. Signs are counted likewise. A percentage is null where the mean size is within the margin. Agreement between methods doesn't show that they're right.", "quantities": [{"quantity": "the barrier for one neutral atom to pass through, from where it lands on the upper face (0 where it falls into the opening; a low one can hide a deep trap, as it leaves out the energy to get away), in eV", "methods_and_checks": ["Plane-wave PAW DFT in our DFT code, on a neutral, free-standing sheet. r²SCAN+rVV10 (in TaS₂ and NbS₂, rev-vdW-DF2) relaxed the minima and paths, which the learned potential PET-MAD-S 1.6 proposed, and the other functionals are single points at its structures. The barriers are unchecked, as we found no measured one for a metal's passage through a known opening. Against related measurements, mostly on supported sheets or bulk crystals, r²SCAN+rVV10 missed two of our marks. Taking a top under the free atom's energy plus 0.3 eV as passable, it gave 4 of 5 reported outcomes (3 of them inferred with DFT's help), but not the only one that was blocked, Au at bilayer silica. For K on graphene it gave a binding 46% (0.46 eV) stronger, and a height just over 7% lower, than those on graphite, against marks of 25% and 7%. It met our marks on 6 bond lengths in graphene's holes (1.2% off on average; 4 are EXAFS fits of N-doped carbon powders) and on adatoms' sites and magnetism (5 of 6 right, but not Co's site). The search can miss a lower path or minimum. A second one, with other random starts and twice the effort, moved 5 of 58 random cases' barriers by over 0.1 eV: one down by 0.4 eV (53%), and four up by 8 to 14%. Another learned potential led DFT to a barrier over 0.1 eV lower in 2 of 27 (by 4 to 5%), and to such a deeper minimum in 1 of 28 (by 7% of its binding). Cells about twice as large moved 10 barriers by 0.05 eV on average (1.5% of their mean, but 45% of the smallest), and their binding energies by up to 7%, though the cases that depend most on the k-mesh weren't among them. In 4 cases VASP, on the same structures, differed by up to 0.02 eV in the barrier (at most 8%) and up to 0.13 eV in the binding energy (29% of that one)."], "members": [{"member": "a 21.8° tilt boundary of pentagons and heptagons", "note": "In r²SCAN+rVV10 the cell's moment is 1 μB at the upper landing and 2 at the top, so the barrier assumes that the spin changes freely on the way.", "r²SCAN+rVV10": 16.08, "HSE06+rVV10": 16.66, "rev-vdW-DF2": 15.44, "RPBE": 15.15}, {"member": "no defect", "r²SCAN+rVV10": 19.3, "HSE06+rVV10": 19.92, "rev-vdW-DF2": 18.45, "RPBE": 18.1}, {"member": "a single C vacancy", "r²SCAN+rVV10": 10.75, "HSE06+rVV10": 11.13, "rev-vdW-DF2": 10.22, "RPBE": 10.21}, {"member": "a single C vacancy whose 3 rim atoms are replaced by N", "note": "In r²SCAN+rVV10 the cell's moment is 0 μB at the upper landing and 2 at the top, so the barrier assumes that the spin changes freely on the way.", "r²SCAN+rVV10": 11.51, "HSE06+rVV10": 11.91, "rev-vdW-DF2": 10.97, "RPBE": 10.65}, {"member": "a divacancy", "r²SCAN+rVV10": 8.05, "HSE06+rVV10": 8.19, "rev-vdW-DF2": 7.94, "RPBE": 8.33}, {"member": "a divacancy rebuilt as three pentagons and three heptagons", "r²SCAN+rVV10": 14.39, "HSE06+rVV10": 14.58, "rev-vdW-DF2": 14.0, "RPBE": 14.11}, {"member": "a divacancy whose 4 rim atoms are replaced by N", "r²SCAN+rVV10": 8.32, "HSE06+rVV10": 8.43, "rev-vdW-DF2": 7.7, "RPBE": 7.72}, {"member": "a divacancy whose 4 rim atoms are replaced by N and O in turn", "r²SCAN+rVV10": 6.37, "HSE06+rVV10": 6.57, "rev-vdW-DF2": 6.1, "RPBE": 5.91}, {"member": "a divacancy whose 4 rim atoms are replaced by O", "r²SCAN+rVV10": 6.17, "HSE06+rVV10": 6.33, "rev-vdW-DF2": 5.79, "RPBE": 5.72}, {"member": "a divacancy whose 4 rim atoms each carry one H", "r²SCAN+rVV10": 8.27, "HSE06+rVV10": 8.27, "rev-vdW-DF2": 7.62, "RPBE": 7.53}, {"member": "a trivacancy", "r²SCAN+rVV10": 5.93, "HSE06+rVV10": 6.08, "rev-vdW-DF2": 5.78, "RPBE": 6.31}, {"member": "a four-atom hole (one C and its three neighbours)", "r²SCAN+rVV10": 6.59, "HSE06+rVV10": 6.75, "rev-vdW-DF2": 6.96, "RPBE": 7.56}, {"member": "a four-atom hole (one C and its three neighbours) whose 6 rim atoms each carry one H", "r²SCAN+rVV10": 3.24, "HSE06+rVV10": 3.24, "rev-vdW-DF2": 2.99, "RPBE": 3.07}, {"member": "a six-atom hole (one ring)", "note": "In r²SCAN+rVV10 the opening holds the atom 1.4 eV more tightly than the perfect sheet does, so getting away costs more than passing.", "r²SCAN+rVV10": 0.44, "HSE06+rVV10": 0.44, "rev-vdW-DF2": 0.45, "RPBE": 0.68}, {"member": "a six-atom hole (one ring) whose 6 rim atoms are replaced by N", "note": "In r²SCAN+rVV10 the opening holds the atom 2.8 eV more tightly than the perfect sheet does, so getting away costs more than passing.", "r²SCAN+rVV10": 0.57, "HSE06+rVV10": 0.45, "rev-vdW-DF2": 0.59, "RPBE": 0.77}, {"member": "a six-atom hole (one ring) whose 6 rim atoms are replaced by O", "note": "In r²SCAN+rVV10 the opening holds the atom 0.6 eV more tightly than the perfect sheet does, so getting away costs more than passing.", "r²SCAN+rVV10": 0.33, "HSE06+rVV10": 0.25, "rev-vdW-DF2": 0.35, "RPBE": 0.55}, {"member": "a six-atom hole (one ring) whose 6 rim atoms each carry one F", "r²SCAN+rVV10": 3.52, "HSE06+rVV10": 3.54, "rev-vdW-DF2": 3.2, "RPBE": 3.15}, {"member": "a six-atom hole (one ring) whose 6 rim atoms each carry one H", "r²SCAN+rVV10": 3.42, "HSE06+rVV10": 3.5, "rev-vdW-DF2": 3.18, "RPBE": 3.21}], "agreement": {"margin": 0.1, "all methods": {"on_each_member's_sign": {"agree": 18, "disagree": 0}, "on_each_pair's_order": {"agree": 143, "disagree": 4, "too_close_to_tell": 6}}, "HSE06+rVV10 against r²SCAN+rVV10": {"on_each_member's_sign": {"agree": 18, "disagree": 0}, "on_each_pair's_order": {"agree": 149, "disagree": 0, "too_close_to_tell": 4}, "mean_difference": 0.166, "mean_absolute_difference_as_percent_of_the_mean_size": 2.5, "mean_absolute_difference_in_changes_between_members_as_percent_of_their_mean_size": 3.7}, "rev-vdW-DF2 against r²SCAN+rVV10": {"on_each_member's_sign": {"agree": 18, "disagree": 0}, "on_each_pair's_order": {"agree": 147, "disagree": 2, "too_close_to_tell": 4}, "mean_difference": -0.307, "mean_absolute_difference_as_percent_of_the_mean_size": 4.8, "mean_absolute_difference_in_changes_between_members_as_percent_of_their_mean_size": 5.7}, "RPBE against r²SCAN+rVV10": {"on_each_member's_sign": {"agree": 18, "disagree": 0}, "on_each_pair's_order": {"agree": 144, "disagree": 4, "too_close_to_tell": 5}, "mean_difference": -0.251, "mean_absolute_difference_as_percent_of_the_mean_size": 6.8, "mean_absolute_difference_in_changes_between_members_as_percent_of_their_mean_size": 10.3}}}, {"quantity": "the atom's binding energy in the deepest minimum that was found at the opening with the sheet's atoms in their places, from the free atom (positive where it binds), in eV", "methods_and_checks": ["Plane-wave PAW DFT in our DFT code, on a neutral, free-standing sheet. r²SCAN+rVV10 (in TaS₂ and NbS₂, rev-vdW-DF2) relaxed the minima and paths, which the learned potential PET-MAD-S 1.6 proposed, and the other functionals are single points at its structures. The barriers are unchecked, as we found no measured one for a metal's passage through a known opening. Against related measurements, mostly on supported sheets or bulk crystals, r²SCAN+rVV10 missed two of our marks. Taking a top under the free atom's energy plus 0.3 eV as passable, it gave 4 of 5 reported outcomes (3 of them inferred with DFT's help), but not the only one that was blocked, Au at bilayer silica. For K on graphene it gave a binding 46% (0.46 eV) stronger, and a height just over 7% lower, than those on graphite, against marks of 25% and 7%. It met our marks on 6 bond lengths in graphene's holes (1.2% off on average; 4 are EXAFS fits of N-doped carbon powders) and on adatoms' sites and magnetism (5 of 6 right, but not Co's site). The search can miss a lower path or minimum. A second one, with other random starts and twice the effort, moved 5 of 58 random cases' barriers by over 0.1 eV: one down by 0.4 eV (53%), and four up by 8 to 14%. Another learned potential led DFT to a barrier over 0.1 eV lower in 2 of 27 (by 4 to 5%), and to such a deeper minimum in 1 of 28 (by 7% of its binding). Cells about twice as large moved 10 barriers by 0.05 eV on average (1.5% of their mean, but 45% of the smallest), and their binding energies by up to 7%, though the cases that depend most on the k-mesh weren't among them. In 4 cases VASP, on the same structures, differed by up to 0.02 eV in the barrier (at most 8%) and up to 0.13 eV in the binding energy (29% of that one)."], "members": [{"member": "a 21.8° tilt boundary of pentagons and heptagons", "r²SCAN+rVV10": 2.22, "HSE06+rVV10": 2.17, "rev-vdW-DF2": 2.01, "RPBE": 1.59}, {"member": "no defect", "r²SCAN+rVV10": 1.75, "HSE06+rVV10": 1.65, "rev-vdW-DF2": 1.53, "RPBE": 1.1}, {"member": "a single C vacancy", "r²SCAN+rVV10": 2.78, "HSE06+rVV10": 2.82, "rev-vdW-DF2": 2.6, "RPBE": 2.18}, {"member": "a single C vacancy whose 3 rim atoms are replaced by N", "r²SCAN+rVV10": 3.58, "HSE06+rVV10": 3.6, "rev-vdW-DF2": 3.33, "RPBE": 2.78}, {"member": "a divacancy", "r²SCAN+rVV10": 2.64, "HSE06+rVV10": 2.6, "rev-vdW-DF2": 2.39, "RPBE": 1.95}, {"member": "a divacancy rebuilt as three pentagons and three heptagons", "r²SCAN+rVV10": 2.91, "HSE06+rVV10": 2.96, "rev-vdW-DF2": 2.61, "RPBE": 2.17}, {"member": "a divacancy whose 4 rim atoms are replaced by N", "r²SCAN+rVV10": 3.41, "HSE06+rVV10": 3.33, "rev-vdW-DF2": 3.13, "RPBE": 2.52}, {"member": "a divacancy whose 4 rim atoms are replaced by N and O in turn", "r²SCAN+rVV10": 2.76, "HSE06+rVV10": 2.68, "rev-vdW-DF2": 2.48, "RPBE": 1.89}, {"member": "a divacancy whose 4 rim atoms are replaced by O", "r²SCAN+rVV10": 2.12, "HSE06+rVV10": 2.03, "rev-vdW-DF2": 1.86, "RPBE": 1.25}, {"member": "a divacancy whose 4 rim atoms each carry one H", "r²SCAN+rVV10": 1.89, "HSE06+rVV10": 1.8, "rev-vdW-DF2": 1.67, "RPBE": 1.2}, {"member": "a trivacancy", "r²SCAN+rVV10": 3.03, "HSE06+rVV10": 3.04, "rev-vdW-DF2": 2.72, "RPBE": 2.25}, {"member": "a four-atom hole (one C and its three neighbours)", "r²SCAN+rVV10": 3.29, "HSE06+rVV10": 3.3, "rev-vdW-DF2": 2.99, "RPBE": 2.51}, {"member": "a four-atom hole (one C and its three neighbours) whose 6 rim atoms each carry one H", "r²SCAN+rVV10": 2.23, "HSE06+rVV10": 2.18, "rev-vdW-DF2": 2.13, "RPBE": 1.65}, {"member": "a six-atom hole (one ring)", "r²SCAN+rVV10": 3.09, "HSE06+rVV10": 3.12, "rev-vdW-DF2": 3.28, "RPBE": 2.73}, {"member": "a six-atom hole (one ring) whose 6 rim atoms are replaced by N", "r²SCAN+rVV10": 4.52, "HSE06+rVV10": 4.37, "rev-vdW-DF2": 4.25, "RPBE": 3.6}, {"member": "a six-atom hole (one ring) whose 6 rim atoms are replaced by O", "r²SCAN+rVV10": 2.38, "HSE06+rVV10": 2.24, "rev-vdW-DF2": 2.13, "RPBE": 1.5}, {"member": "a six-atom hole (one ring) whose 6 rim atoms each carry one F", "r²SCAN+rVV10": 1.99, "HSE06+rVV10": 1.79, "rev-vdW-DF2": 1.81, "RPBE": 1.32}, {"member": "a six-atom hole (one ring) whose 6 rim atoms each carry one H", "r²SCAN+rVV10": 1.67, "HSE06+rVV10": 1.54, "rev-vdW-DF2": 1.47, "RPBE": 1.07}], "agreement": {"margin": 0.1, "all methods": {"on_each_member's_sign": {"agree": 18, "disagree": 0}, "on_each_pair's_order": {"agree": 134, "disagree": 3, "too_close_to_tell": 16}}, "HSE06+rVV10 against r²SCAN+rVV10": {"on_each_member's_sign": {"agree": 18, "disagree": 0}, "on_each_pair's_order": {"agree": 142, "disagree": 0, "too_close_to_tell": 11}, "mean_difference": -0.0578, "mean_absolute_difference_as_percent_of_the_mean_size": 2.8, "mean_absolute_difference_in_changes_between_members_as_percent_of_their_mean_size": 10.1}, "rev-vdW-DF2 against r²SCAN+rVV10": {"on_each_member's_sign": {"agree": 18, "disagree": 0}, "on_each_pair's_order": {"agree": 140, "disagree": 2, "too_close_to_tell": 11}, "mean_difference": -0.215, "mean_absolute_difference_as_percent_of_the_mean_size": 8.8, "mean_absolute_difference_in_changes_between_members_as_percent_of_their_mean_size": 12.1}, "RPBE against r²SCAN+rVV10": {"on_each_member's_sign": {"agree": 18, "disagree": 0}, "on_each_pair's_order": {"agree": 134, "disagree": 3, "too_close_to_tell": 16}, "mean_difference": -0.722, "mean_absolute_difference_as_percent_of_the_mean_size": 26.9, "mean_absolute_difference_in_changes_between_members_as_percent_of_their_mean_size": 19.3}}}]}